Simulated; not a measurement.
{"material": "amorphous Al₃₈Nb₃₀Mg₁₈Hf₁₄ oxide", "nominal_atomic_percent": {"Al": 13.67, "Hf": 5.04, "Mg": 6.47, "Nb": 10.79, "O": 64.03}, "how_its_cells_were_made": "The learned potential PET-MAD-S 1.6 cooled 6 melts of about 98 atoms (starting temperature 3500 to 4000 K) at 77 to 88 K/ps, with its pressure corrected to DFT's, to 45% of their starting temperature, and then to 300 K in a few ps. VASP, in r²SCAN+rVV10 without spin, then relaxed each glass's atoms and volume at 0 K. Springs kept the hot anions from pairing. So fast a quench leaves more disorder than a real glass has, and the composition may really crystallise or unmix.", "cell": "Number 5 of 6. One cell's values scatter about the glass's.", "atoms_in_the_cell": {"Al": 13, "Hf": 5, "Mg": 6, "Nb": 11, "O": 63}, "structure": {"method": "A learned potential's quench, last relaxed in r²SCAN+rVV10 by our DFT code.", "cubic_cell_side_angstrom": 10.534, "positions_angstrom": {"Al": [[3.27, 2.2, 1.79], [5.91, 6.84, 0.66], [5.09, 2.27, 4.26], [9.96, 1.76, 7.26], [7.64, 5.9, 7.12], [1.57, 2.75, 9.92], [6.09, 1.04, 1.51], [9.35, 5.16, 4.19], [4.02, 0.07, 5.38], [3.2, 7.57, 8.63], [8.47, 2.35, 4.62], [9.24, 1.86, 9.91], [3.25, 1.26, 7.74]], "Hf": [[1.0, 7.23, 3.39], [6.63, 1.58, 7.28], [4.29, 7.27, 5.83], [1.35, 2.31, 4.46], [5.97, 8.56, 3.26]], "Mg": [[0.24, 7.9, 10.07], [1.17, 9.28, 6.41], [8.49, 6.17, 1.56], [3.0, 4.84, 3.66], [7.85, 9.41, 1.02], [0.9, 10.5, 9.14]], "Nb": [[6.42, 4.94, 4.58], [9.16, 9.56, 4.41], [8.89, 9.09, 8.09], [7.0, 3.75, 10.2], [9.89, 4.84, 9.29], [1.47, 5.75, 6.26], [10.47, 0.24, 1.57], [4.55, 4.4, 7.63], [3.0, 9.21, 0.96], [2.83, 5.41, 0.37], [5.5, 9.53, 9.01]], "O": [[4.46, 9.04, 4.69], [4.84, 1.81, 2.53], [2.33, 3.16, 2.89], [4.9, 0.82, 8.18], [8.44, 2.01, 6.38], [2.18, 7.26, 10.24], [4.53, 5.8, 1.0], [10.34, 2.92, 8.57], [5.58, 0.98, 5.51], [2.13, 1.37, 9.0], [0.32, 5.53, 7.72], [5.95, 7.91, 9.8], [2.07, 5.79, 2.02], [5.93, 5.94, 6.58], [8.1, 4.89, 8.47], [4.67, 8.25, 7.55], [5.92, 10.53, 0.04], [2.57, 6.66, 4.54], [0.72, 0.92, 3.07], [4.56, 8.44, 1.65], [3.51, 5.44, 6.39], [1.23, 4.5, 9.96], [0.34, 8.83, 8.23], [7.58, 2.17, 9.02], [8.73, 0.76, 3.97], [6.86, 2.94, 4.25], [2.87, 10.4, 6.69], [8.82, 8.78, 9.92], [1.92, 8.6, 2.31], [7.07, 7.64, 1.76], [8.17, 5.13, 5.62], [3.69, 5.83, 8.91], [0.9, 9.63, 0.31], [0.69, 1.43, 6.14], [3.36, 3.02, 7.45], [3.02, 0.49, 1.27], [7.08, 10.04, 7.93], [9.54, 9.25, 2.35], [1.71, 4.14, 5.32], [6.69, 2.62, 1.04], [7.06, 5.5, 0.38], [8.76, 0.71, 0.77], [0.39, 1.76, 0.32], [9.41, 9.84, 6.27], [7.65, 8.49, 4.45], [4.71, 4.05, 4.27], [6.64, 10.26, 2.51], [3.06, 3.26, 0.37], [0.46, 8.79, 4.59], [7.65, 5.23, 3.23], [9.82, 3.41, 4.21], [2.29, 7.52, 6.99], [9.78, 6.28, 10.45], [5.46, 6.64, 4.15], [9.02, 3.61, 0.05], [9.96, 6.16, 2.8], [5.97, 3.42, 6.78], [8.31, 7.47, 7.41], [9.64, 0.58, 8.59], [3.31, 1.52, 4.65], [0.04, 6.2, 5.14], [3.48, 9.21, 9.51], [5.36, 3.9, 9.32]]}}, "density": {"method": "The volume that VASP's r²SCAN+rVV10 gave after the learned potential's quench.", "known_error": "It was 4% from the measured density (root mean square) in 45 oxide glasses and dense films.", "g_per_cm3": 4.86}, "thermal_conductivity": {"method": "Calculated by the harmonic theory of Allen and Feldman, in r²SCAN+rVV10 without spin, by our plane-wave PAW DFT code. That relaxed the cell's atoms again at its volume, to 0.003 eV/Å, and found its force constants by perturbation theory, at 500 eV and Γ. They were interpolated to 4×4×4 wavevectors, with the long-ranged forces of the Born charges. A mode's diffusivity sums its couplings to the others by the heat flux, and we gave that sum's delta function a Gaussian's standard deviation of 1.3 meV, which is four spacings of the lower half of the modes. The modes have Bose–Einstein statistics, and the structure is frozen at every temperature. Anharmonicity, the long free paths of sound waves, any electrons' heat and a film's interfaces are left out.", "known_error": "It usually reads low, and it failed its check on films. For about 55 bulk oxide glasses at room temperature, it gave a median 0.8 of the measured value, and 0.65 to 1.1 for eight in ten. About a quarter of those were measured as diffusivities, which we multiplied by our own heat capacities. For 19 oxide and nitride films the median was 0.8 too, but that range was 0.5 to 1.6, and it predicted the changes between one laboratory's films no better than assuming none. In–Zn and In–Ga–Zn oxides read 0.45 to 0.75, and no oxide of Hf or Zr could be checked. Other temperatures are nearly unchecked, and the cold values can be much lower still, as Si₃N₄'s was at 100 K.", "at_300_k_w_per_m_k": 0.99, "along_x_y_and_z_at_300_k_w_per_m_k": [1.01, 1.02, 0.944], "by_temperature_w_per_m_k": {"100 K": 0.442, "150 K": 0.645, "200 K": 0.796, "250 K": 0.908, "300 K": 0.99, "400 K": 1.1, "500 K": 1.16, "600 K": 1.19}}, "dielectric_response": {"method": "Perturbation theory in r²SCAN+rVV10 by our DFT code, on a shifted 2×2×2 mesh, with the ions' part from the harmonic modes at Γ. One soft mode can dominate that part in a cell.", "known_error": "These weren't themselves checked against measurements. In 356 oxide cells both constants were a median 2% above those of a method in VASP, whose static constant erred by about 25% against measured oxides. That one was 1.6 to 1.8 times too high for five of nine films with much La or Zr, and only 0.4 to 0.6 of the four highest measured constants, those of Nb₂O₅, SrTa₂O₆, LaLuO₃ and a bismuth borate.", "electronic_dielectric_constant": 3.86, "static_dielectric_constant": 19.4, "mean_born_charges_e": {"Al": 3.06, "Hf": 5.26, "Mg": 2.23, "Nb": 5.69, "O": -2.25}}, "run_times": ["r²SCAN+rVV10 relaxation, perturbation theory with a field and Allen–Feldman sums in our DFT code (98 atoms): 545 s on 16 vCPUs (AMD EPYC)."]}